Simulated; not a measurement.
{"formula": "BaFeN3", "space_group": "Pmc2_1", "property": "band gap and magnetic moments under pressure", "method": {"name": "r²SCAN, from cells of slightly less and more volume with the shape and atoms relaxed, at 0 K", "program": "dft", "known_error": "In our tests of r²SCAN on nine mostly stiff crystals without moments, the gap's dE/d ln V was on average 1.0 eV from the measured one and its dE/dP 7 meV per GPa, though a soft crystal's error per GPa can be many times that, and those tests say nothing of a magnet's slopes."}, "notes": ["The remaining notes are on the crystal's structure and ground state.", "r²SCAN can choose the wrong magnetic order, or give one to a crystal that really has none."], "caution": "Some of these results are doubtful; see the notes after them.", "values": {"gap_slope_with_pressure_meV_per_GPa": null, "gap_slope_with_log_volume_eV": null, "least_direct_gap_slope_with_log_volume_eV": null, "log_moment_slope_with_log_volume": 0.96, "hydrostatic_bulk_modulus_GPa": 42.3}, "structure": {"cell": {"a": 4.003, "b": 7.531, "c": 5.818}, "sites": [["Ba", "2a", 0, 0.2154, 0], ["Fe", "2b", 0.5, 0.1276, 0.4872], ["N", "2b", 0.5, 0.0054, 0.7363], ["N", "2b", 0.5, 0.3523, 0.4243], ["N", "2b", 0.5, 0.4927, 0.914]], "relaxed_in": "r²SCAN", "starting_structure": "a calculated one from the Alexandria database"}, "ground_state": {"method": "r²SCAN", "program": "dft", "energy_above_hull_meV_per_atom": 109, "band_gap_eV": 0.64, "magnetic_order": "antiferromagnetic"}, "notes_on_the_results": {"notes": ["With 2% less and more volume (steps of 0.02 in ln V), and the shape and atoms relaxed, in the same magnetic order, the pressure changes by +0.88 and −0.81 GPa, which is a bulk modulus of 42.3 GPa. Each 1% of volume changes a by 0.61%, b by 0.16% and c by 0.23%.", "The r²SCAN gap changes by −49 meV when squeezed and by +38 meV when stretched. Those make no single slope. The squeezed side alone gives a dE/d ln V of 2.47 eV and the stretched side 1.89, and neither counts as a result.", "The least direct gap changes by −62 meV when squeezed and by +52 meV when stretched. Those make no single slope. The squeezed side alone gives a dE/d ln V of 3.12 eV and the stretched side 2.61, and neither counts as a result.", "The integral of the spin density's size, which is 0.46 μB per atom, changes by −1.81% when squeezed and by +2.04% when stretched, so d ln m/d ln V is 0.96.", "Its elastic constants didn't settle whether the structure is mechanically stable, and these results are for it with its symmetry kept.", "The remaining notes are on the crystal's structure and ground state.", "The crystal lies 109 meV per atom above another structure of this formula, one from Alexandria in space group Cmcm.", "Without a U, the gap in r²SCAN of a compound with moments on an open d shell can be several times too narrow."]}, "run_times": {"this_property": ["r²SCAN relaxation in a fixed cell, 6 runs (20 atoms, 120 k-points, spin-polarised): from 18 s (2 steps) to 70 s (8 steps) on 16 vCPUs (AMD EPYC), summing to 4.7 min.", "r²SCAN single point with band energies, 3 runs (20 atoms, 120 k-points, bands at 50 k-points, spin-polarised): 29 to 36 s each on 16 vCPUs (AMD EPYC), summing to 98 s.", "Together these used 1.7 vCPU-hours."]}}